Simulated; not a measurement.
{"formula": "BiSe2", "space_group": "C2/m", "property": "point defect", "of": {"defect": "As on Se's site", "site": ["Se", "4i", 0.4181, 0, 0.0426]}, "method": {"name": "DD-RSH-CAM supercell at one k-point, with the atoms held where r²SCAN+rVV10 left them after a search in PBEsol, and corrected for its size", "program": "VASP 6.6.1, with our DFT code for the band gap and the permittivities, and pydefect 0.10.1 for the correction", "known_error": "Four deep acceptors' levels were 0.4 to 1.2 eV deeper than measured."}, "notes": ["Charges from +1 to −1 were calculated, in a supercell of 48 atoms whose images lie 10.9 Å apart. There, at one mean-value k-point, away from Γ, VASP relaxed ten defect structures with PBEsol, and then, with r²SCAN+rVV10, the best at each charge that the defect held. A relaxation stops, often at its first step in the second functional, once it is predicted to gain under 4 meV more in the first or 8 meV in the second, and that gain is counted. One that runs out of steps may have up to 50 meV left. The size correction (after Kumagai and Oba) uses a static permittivity of 16 to 101 by axis, from our DFT code's perturbation theory with r²SCAN. That functional gives this crystal a direct gap of only 0.54 eV, so the permittivity is a rough one, from a coarse k-mesh that avoids the points of high symmetry. Of two sites it is on the one that is lowest at a charge of −1, by 0.56 eV in PBEsol. Its other charges were started only there, and on another site its levels may differ.", "Only the nearest neighbours are listed, so longer bonds may be left out.", "The remaining notes are on the crystal's structure and ground state.", "A crystal with this formula and space group has been made, but this one began from another, predicted structure, and needn't have the same arrangement of atoms.", "The ground state's two gaps alone don't show whether spin–orbit coupling has inverted the bands.", "Without spin–orbit coupling, the gap in r²SCAN+rVV10 of a compound of Pb, Bi or Po can be far wider than the real one, as it is in PbTe and Bi₂Te₃.", "With spin–orbit coupling a gap in r²SCAN+rVV10 is usually too narrow, unless the bands are inverted, so it needn't be nearer the real one than the gap without."], "caution": "Some of these results are doubtful; see the notes after them.", "structure": {"cell": {"a": 10.944, "b": 4.174, "c": 9.276, "beta": 127.7}, "sites": [["Bi", "4i", 0.0419, 0, 0.3251], ["Se", "4i", 0.3126, 0, 0.3795], ["Se", "4i", 0.4181, 0, 0.0426]], "relaxed_in": "r²SCAN+rVV10", "starting_structure": "a calculated one from the Alexandria database"}, "values": {"host_band_gap_eV": 0.68}, "ground_state": {"method": "r²SCAN+rVV10", "program": "our DFT code", "energy_above_hull_meV_per_atom": 41, "magnetic_order": "none"}, "notes_on_the_results": {"notes": ["Those differ slightly, which adds to the error of any difference between the runs, and can by itself fail a check.", "VASP then ran DD-RSH-CAM on two of the defect's structures and on the perfect cell, with the atoms held. Those are the states that were stable in r²SCAN or might become so, and the hybrid hasn't tested any other charge. The valence-band top is the perfect cell's highest level, moved by r²SCAN's step from its k-point to the true top, and the gap of 0.7 eV is DD-RSH-CAM's by our DFT code. These values leave out spin–orbit coupling, which narrows the ground state's gap by 0.36 eV. DD-RSH-CAM's share of exact exchange falls from 100% at short range to 6% at long range, which is the inverse of the crystal's electronic permittivity, and is half way between at 0.4 Å.", "As the Fermi level rises through the gap, the defect's charge seems to go from +1 to −1. (+1/−1) isn't settled: at a charge of 0, not every starting structure settled in the search for a distortion that traps its electron. Whatever that state's energy, the charges +1 and −1 cross 0.57 eV above the valence-band top and 0.11 eV below the conduction-band bottom, so the donor level is at least that deep. The charge of −1 may not be stable at all, since the state at a charge of 0 may lie lower.", "Counting from the valence-band top, the study from r²SCAN+rVV10's energies, in HSE06's gap of 0.8 eV, has (+1/−1) unsettled at 0.49 eV.", "At a charge of −1, it has 1 Se at 2.41 Å and 2 Bi at 2.84 Å, where Se had 1 Se at 2.36 Å and 2 Bi at 2.95 Å. At a charge of +1, it has 2 Se at 2.36 to 2.49 Å, where Se had 1 Se at 2.36 Å, and lies 0.8 Å off the site.", "Not every starting structure settled in the search for a distortion that traps an electron at a charge of +1, so a lower state at a charge of 0 may have been missed.", "The remaining notes are on the crystal's structure and ground state.", "Another structure of this formula, one from the Materials Project in space group C2/m too but with its atoms arranged differently, lies 26 meV per atom below the crystal."]}, "run_times": {"this_property": ["Our DFT code, r²SCAN DFPT permittivity and Born charges with their ground state (6 atoms, 240 k-points, further k-points of its own for the field's response): 63 s on 16 vCPUs (AMD EPYC).", "Our DFT code, RPA@r²SCAN dielectric matrix at one q-point with its ground state (6 atoms, 3 k-points, 699 empty bands, 150 eV screening cutoff): 11 s on 16 vCPUs (Intel Xeon).", "Our DFT code, DD-RSH-CAM single point (6 atoms, 108 k-points): 82 s on 16 vCPUs (Intel Xeon).", "Our DFT code, DD-RSH-CAM's screened stand-in single point with band energies (6 atoms, 108 k-points, bands at 9 k-points): 2.5 min on 16 vCPUs (Intel Xeon).", "Our DFT code, r²SCAN single point, 2 runs (6 atoms): 7 s (72 k-points) and 15 s (240 k-points) on 4 vCPUs (AMD EPYC).", "Our DFT code, r²SCAN single point with band energies (6 atoms, 160 k-points, bands at 226 k-points): 12 s on 16 vCPUs (AMD EPYC).", "Our DFT code, r²SCAN single point with band energies, 2 runs (6 atoms, 160 k-points): 14 s (bands at 60 k-points) and 18 s (bands at 101 k-points) on 4 vCPUs (AMD EPYC).", "Our DFT code, HSE06 single point with band energies (6 atoms, 108 k-points, bands at 9 k-points): 2.4 min on 16 vCPUs (Intel Xeon).", "Our DFT code, r²SCAN single point with band energies (6 atoms, 135 k-points, bands at 4 k-points): 14 s on 4 vCPUs (Intel Xeon).", "Our DFT code, r²SCAN DFPT permittivity and Born charges with their ground state (6 atoms, 60 k-points): 2.0 min on 16 vCPUs (Intel Xeon).", "Our DFT code, r²SCAN DFPT Γ-point phonons with their ground state (6 atoms, 60 k-points): 3.4 min on 16 vCPUs (Intel Xeon).", "pydefect, finite-size charge corrections, 15 runs: 2 to 4 s each on 4 vCPUs (Intel Xeon), summing to 42 s.", "Its runs, timed or not, include those on the perfect crystal, and the semilocal search for the defect's structures."]}}